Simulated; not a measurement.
{"series": "Permittivity and gap: perovskite BaTiO₃ with n times 1 Pb for Ba, with its cations in a quasi-random order, stress-free", "what_changes": "the share", "about": "These values are gathered from the members' own records, and the series may have further members that aren't given here. A pair of members is compared in the methods that have both. The methods disagree on it if two put it in opposite orders, each by more than any stated margin, and it's otherwise too close to tell if one is within that margin. Signs are counted likewise. A percentage is null where the mean size is within the margin. Agreement between methods doesn't show that they're right.", "quantities": [{"quantity": "1000 over the mean static permittivity", "methods_and_checks": [{"for": ["n = 0"], "about": "DFT in VASP at 0 K, in small ordered cells, from structures that the learned potential PET-MAD proposed. Each functional has its own relaxations. A ferroelectric cell's permittivity is that of one frozen domain. So a dopant or strain that makes it more polar can lower it here, and yet raise it at room temperature, by bringing the Curie point nearer. No such permittivity has a check against measurements. Of the checks against measurements that bear on such cells, r²SCAN+rVV10 passed 2 and missed 2, as the members' records say."}, {"for": ["n = 1 in 8 formula units, Ba₇PbTi₈O₂₄", "n = 2 in 8 formula units, Ba₆Pb₂Ti₈O₂₄", "n = 4 in 8 formula units, Ba₄Pb₄Ti₈O₂₄", "n = 6 in 8 formula units, Ba₂Pb₆Ti₈O₂₄"], "about": "DFT in VASP at 0 K, in small ordered cells, from structures that the learned potential PET-MAD proposed. Each functional has its own relaxations. A ferroelectric cell's permittivity is that of one frozen domain. So a dopant or strain that makes it more polar can lower it here, and yet raise it at room temperature, by bringing the Curie point nearer. No such permittivity has a check against measurements. Of the checks against measurements that bear on such cells, r²SCAN+rVV10 passed 2 and missed 3, as the members' records say. It missed the check of changes with doping and alloying. A doped cell is one arrangement in one shape of cell, either of which can decide the sign of a change."}], "members": [{"member": "n = 0", "note": "By formal charges, its ions' shifts give a polarisation in µC/cm² of 23.4 in r²SCAN+rVV10, 22.7 in PBEsol and 17.7 in the LDA. Its own record lists a doubt.", "r²SCAN+rVV10": 20.5, "PBEsol": 17.9, "LDA": 11.2}, {"member": "n = 1 in 8 formula units, Ba₇PbTi₈O₂₄", "note": "By formal charges, its ions' shifts give a polarisation in µC/cm² of 25.3 in r²SCAN+rVV10, 24.7 in PBEsol and 19.6 in the LDA. Its own record lists a doubt.", "r²SCAN+rVV10": 15.5, "PBEsol": 13.7, "LDA": 9.0}, {"member": "n = 2 in 8 formula units, Ba₆Pb₂Ti₈O₂₄", "note": "As the cell repeats, its added Pb atoms form endless rows of sites under 4 Å apart. By formal charges, its ions' shifts give a polarisation in µC/cm² of 28.9 in r²SCAN+rVV10, 28.1 in PBEsol and 22.7 in the LDA. Its own record lists a doubt.", "r²SCAN+rVV10": 8.4, "PBEsol": 8.3, "LDA": 4.9}, {"member": "n = 4 in 8 formula units, Ba₄Pb₄Ti₈O₂₄", "note": "As the cell repeats, its added Pb atoms form an endless network of sites under 4 Å apart. By formal charges, its ions' shifts give a polarisation in µC/cm² of 39.9 in r²SCAN+rVV10, 39.4 in PBEsol and 32.4 in the LDA. Its own record lists a doubt.", "r²SCAN+rVV10": 8.2, "PBEsol": 7.5, "LDA": 5.4}, {"member": "n = 6 in 8 formula units, Ba₂Pb₆Ti₈O₂₄", "note": "As the cell repeats, its remaining Ba atoms form endless rows of sites under 4 Å apart. By formal charges, its ions' shifts give a polarisation in µC/cm² of 49.2 in r²SCAN+rVV10, 49.5 in PBEsol and 40.6 in the LDA. Its own record lists a doubt.", "r²SCAN+rVV10": 10.1, "PBEsol": 9.6, "LDA": 5.3}], "agreement": {"margin": 0.4, "all methods": {"on_each_member's_sign": {"agree": 5, "disagree": 0}, "on_each_pair's_order": {"agree": 7, "disagree": 1, "too_close_to_tell": 2}}, "PBEsol against r²SCAN+rVV10": {"on_each_member's_sign": {"agree": 5, "disagree": 0}, "on_each_pair's_order": {"agree": 9, "disagree": 0, "too_close_to_tell": 1}, "mean_difference": -1.14, "mean_absolute_difference_as_percent_of_the_mean_size": 9.1, "mean_absolute_difference_in_changes_between_members_as_percent_of_their_mean_size": 19.9}, "LDA against r²SCAN+rVV10": {"on_each_member's_sign": {"agree": 5, "disagree": 0}, "on_each_pair's_order": {"agree": 7, "disagree": 0, "too_close_to_tell": 3}, "mean_difference": -5.38, "mean_absolute_difference_as_percent_of_the_mean_size": 42.9, "mean_absolute_difference_in_changes_between_members_as_percent_of_their_mean_size": 50.5}}}, {"quantity": "the permittivity between fields of ±1 MV/cm along the most polarisable axis", "methods_and_checks": [{"for": ["n = 0"], "about": "DFT in VASP at 0 K, in small ordered cells, from structures that the learned potential PET-MAD proposed. Each functional has its own relaxations. Of the checks against measurements that bear on such cells, r²SCAN+rVV10 passed none and missed 1, as the members' records say."}, {"for": ["n = 1 in 8 formula units, Ba₇PbTi₈O₂₄", "n = 2 in 8 formula units, Ba₆Pb₂Ti₈O₂₄", "n = 4 in 8 formula units, Ba₄Pb₄Ti₈O₂₄", "n = 6 in 8 formula units, Ba₂Pb₆Ti₈O₂₄"], "about": "DFT in VASP at 0 K, in small ordered cells, from structures that the learned potential PET-MAD proposed. Each functional has its own relaxations. Of the checks against measurements that bear on such cells, r²SCAN+rVV10 passed none and missed 1, as the members' records say. A doped cell is one arrangement in one shape of cell, either of which can decide the sign of a change."}], "members": [{"member": "n = 0", "note": "The field switches it in the LDA. Its own record lists a doubt.", "r²SCAN+rVV10": 53.4, "PBEsol": 66.4, "LDA": 259.0}, {"member": "n = 1 in 8 formula units, Ba₇PbTi₈O₂₄", "note": "The field switches it in PBEsol and the LDA. Its own record lists a doubt.", "r²SCAN+rVV10": 76.6, "PBEsol": 319.0, "LDA": 294.0}, {"member": "n = 2 in 8 formula units, Ba₆Pb₂Ti₈O₂₄", "note": "As the cell repeats, its added Pb atoms form endless rows of sites under 4 Å apart. The field switches it in every functional. Its own record lists a doubt.", "r²SCAN+rVV10": 253.0, "PBEsol": 264.0, "LDA": 258.0}, {"member": "n = 4 in 8 formula units, Ba₄Pb₄Ti₈O₂₄", "note": "As the cell repeats, its added Pb atoms form an endless network of sites under 4 Å apart. Its own record lists a doubt.", "r²SCAN+rVV10": 145.0, "PBEsol": 156.0, "LDA": 197.0}, {"member": "n = 6 in 8 formula units, Ba₂Pb₆Ti₈O₂₄", "note": "As the cell repeats, its remaining Ba atoms form endless rows of sites under 4 Å apart. Its own record lists a doubt.", "r²SCAN+rVV10": 129.0, "PBEsol": 135.0, "LDA": 221.0}], "agreement": {"margin": 7.6, "all methods": {"on_each_member's_sign": {"agree": 5, "disagree": 0}, "on_each_pair's_order": {"agree": 3, "disagree": 6, "too_close_to_tell": 1}}, "PBEsol against r²SCAN+rVV10": {"on_each_member's_sign": {"agree": 5, "disagree": 0}, "on_each_pair's_order": {"agree": 7, "disagree": 3}, "mean_difference": 56.7, "mean_absolute_difference_as_percent_of_the_mean_size": 43.1, "mean_absolute_difference_in_changes_between_members_as_percent_of_their_mean_size": 101.5}, "LDA against r²SCAN+rVV10": {"on_each_member's_sign": {"agree": 5, "disagree": 0}, "on_each_pair's_order": {"agree": 3, "disagree": 6, "too_close_to_tell": 1}, "mean_difference": 114.0, "mean_absolute_difference_as_percent_of_the_mean_size": 87.1, "mean_absolute_difference_in_changes_between_members_as_percent_of_their_mean_size": 123.7}}}, {"quantity": "the gap, in eV", "methods_and_checks": [{"for": ["n = 0"], "about": "DFT in VASP at 0 K, in small ordered cells, from structures that the learned potential PET-MAD proposed. Each functional has its own relaxations, but for the hybrids and any G₀W₀, which are on the r²SCAN+rVV10 structures. Of the checks against measurements that bear on such cells, HSE06 passed 1 and missed none, as the members' records say."}, {"for": ["n = 1 in 8 formula units, Ba₇PbTi₈O₂₄", "n = 2 in 8 formula units, Ba₆Pb₂Ti₈O₂₄", "n = 4 in 8 formula units, Ba₄Pb₄Ti₈O₂₄", "n = 6 in 8 formula units, Ba₂Pb₆Ti₈O₂₄"], "about": "DFT in VASP at 0 K, in small ordered cells, from structures that the learned potential PET-MAD proposed. Each functional has its own relaxations, but for the hybrids and any G₀W₀, which are on the r²SCAN+rVV10 structures. Of the checks against measurements that bear on such cells, HSE06 passed 1 and missed none, as the members' records say. A doped cell is one arrangement in one shape of cell, either of which can decide the sign of a change."}], "members": [{"member": "n = 0", "note": "Its own record lists a doubt.", "r²SCAN+rVV10": 2.75, "PBEsol": 2.32, "LDA": 2.13, "HSE06": 3.87, "dielectric-dependent hybrid": 3.88, "G₀W₀": 4.3}, {"member": "n = 1 in 8 formula units, Ba₇PbTi₈O₂₄", "note": "Its own record lists a doubt.", "r²SCAN+rVV10": 2.76, "PBEsol": 2.34, "LDA": 2.16, "HSE06": 3.88, "dielectric-dependent hybrid": 3.84}, {"member": "n = 2 in 8 formula units, Ba₆Pb₂Ti₈O₂₄", "note": "As the cell repeats, its added Pb atoms form endless rows of sites under 4 Å apart. Its own record lists a doubt.", "r²SCAN+rVV10": 2.52, "PBEsol": 2.14, "LDA": 1.96, "HSE06": 3.64, "dielectric-dependent hybrid": 3.55}, {"member": "n = 4 in 8 formula units, Ba₄Pb₄Ti₈O₂₄", "note": "As the cell repeats, its added Pb atoms form an endless network of sites under 4 Å apart. Its own record lists a doubt.", "r²SCAN+rVV10": 2.27, "PBEsol": 1.91, "LDA": 1.73, "HSE06": 3.17, "dielectric-dependent hybrid": 3.14}, {"member": "n = 6 in 8 formula units, Ba₂Pb₆Ti₈O₂₄", "note": "As the cell repeats, its remaining Ba atoms form endless rows of sites under 4 Å apart. Its own record lists a doubt.", "r²SCAN+rVV10": 2.01, "PBEsol": 1.65, "LDA": 1.49, "HSE06": 2.89, "dielectric-dependent hybrid": 2.81}], "agreement": {"margin": 0.02, "all methods": {"on_each_member's_sign": {"agree": 5, "disagree": 0}, "on_each_pair's_order": {"agree": 9, "disagree": 1}}, "PBEsol against r²SCAN+rVV10": {"on_each_member's_sign": {"agree": 5, "disagree": 0}, "on_each_pair's_order": {"agree": 9, "disagree": 0, "too_close_to_tell": 1}, "mean_difference": -0.39, "mean_absolute_difference_as_percent_of_the_mean_size": 15.8, "mean_absolute_difference_in_changes_between_members_as_percent_of_their_mean_size": 10.1}, "LDA against r²SCAN+rVV10": {"on_each_member's_sign": {"agree": 5, "disagree": 0}, "on_each_pair's_order": {"agree": 9, "disagree": 0, "too_close_to_tell": 1}, "mean_difference": -0.568, "mean_absolute_difference_as_percent_of_the_mean_size": 23.1, "mean_absolute_difference_in_changes_between_members_as_percent_of_their_mean_size": 13.1}, "HSE06 against r²SCAN+rVV10": {"on_each_member's_sign": {"agree": 5, "disagree": 0}, "on_each_pair's_order": {"agree": 9, "disagree": 0, "too_close_to_tell": 1}, "mean_difference": 1.03, "mean_absolute_difference_as_percent_of_the_mean_size": 41.8, "mean_absolute_difference_in_changes_between_members_as_percent_of_their_mean_size": 35.4}, "dielectric-dependent hybrid against r²SCAN+rVV10": {"on_each_member's_sign": {"agree": 5, "disagree": 0}, "on_each_pair's_order": {"agree": 9, "disagree": 0, "too_close_to_tell": 1}, "mean_difference": 0.982, "mean_absolute_difference_as_percent_of_the_mean_size": 39.9, "mean_absolute_difference_in_changes_between_members_as_percent_of_their_mean_size": 43.9}}}]}